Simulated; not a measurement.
{"formula": "La2RhGa7", "space_group": "P-4m2", "property": "Bader charges", "method": {"name": "r²SCAN, with Bader's analysis of the density", "program": "our DFT code", "known_error": "In our tests on over 100 crystals, our DFT code's and VASP's mean charges of an element differed by 0.01 e in the median, and by about 0.3 e at most, in perchlorates, where our DFT code's match a calculation with all the electrons."}, "notes": ["Sites are numbered by element in the order of the structure's list, and are given only where an element's atoms differ by 0.05 e or more.", "A Bader charge is not an oxidation state: in a salt it's usually smaller, and in an alloy it also counts how the atoms share the space.", "Our own script averages the atoms' charges, and gives any maximum of the density on a bond between two like atoms of a non-metal or metalloid to those atoms.", "Electrons between the atoms, as in an electride, count as an atom's unless the density has a maximum there."], "structure": {"cell": {"a": 4.317, "c": 10.582}, "sites": [["La", "2g", 0, 0.5, 0.2469], ["Rh", "1a", 0, 0, 0], ["Ga", "1b", 0.5, 0.5, 0], ["Ga", "1c", 0.5, 0.5, 0.5], ["Ga", "1d", 0, 0, 0.5], ["Ga", "2g", 0, 0.5, 0.6366], ["Ga", "2g", 0, 0.5, 0.8757]], "relaxed_in": "r²SCAN", "starting_structure": "a calculated one from the Alexandria database"}, "values": {"mean_charges_e": {"La": 1.47, "Rh": -0.99, "Ga": -0.28}, "charges_of_unlike_sites_e": {"Ga1": -0.12, "Ga2": -0.25, "Ga3": -0.24, "Ga4": -0.49, "Ga5": -0.19}, "mean_basin_volumes_Å3": {"La": 22.7, "Rh": 21.9, "Ga": 18.5}}, "ground_state": {"method": "r²SCAN", "program": "our DFT code", "energy_above_hull_meV_per_atom": 62, "magnetic_order": "none"}, "run_times": {"this_property": ["Our DFT code, r²SCAN single point with Bader charges (10 atoms, 432 k-points): 30 s on 4 vCPUs (AMD EPYC)."]}}